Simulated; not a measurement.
{"formula": "AuAsF6", "space_group": "Ia-3", "property": "electric field gradients and quadrupole couplings", "method": {"name": "r²SCAN", "program": "dft", "known_error": "These runs use's own PAW data, which differ from the ground state's."}, "notes": ["The gradients are for atoms at rest. Vzz is the tensor's principal value of largest size. A coupling is the size of eQVzz/h, for the isotope's tabulated quadrupole moment Q (Stone, IAEA, INDC(NDS)-0833, 2021).", "Spin–orbit coupling is left out, which can move the gradients at and beside Au. In our tests it moved some heavy elements' by next to nothing, and Bi's in Bi₂Se₃ by over half.", "The remaining notes are on the crystal's structure and ground state.", "With spin–orbit coupling a gap in r²SCAN is usually too narrow, so it needn't be nearer the real one than the gap without."], "caution": "The crystal's structure or ground state is in some doubt; see the notes after the results.", "values": {"sites": {"Au": {"Vzz_1e21_V_per_m2": 9.49, "asymmetry": 0.0, "Vzz_axis": "along ⟨111⟩", "isotope": "197Au", "quadrupole_coupling_size_MHz": 126, "highest_NQR_line_MHz": 62.8}, "As": {"Vzz_1e21_V_per_m2": -0.163, "asymmetry": 0.0, "isotope": "75As", "quadrupole_coupling_size_MHz": 1.23, "highest_NQR_line_MHz": 0.613}, "F": {"Vzz_1e21_V_per_m2": 20.9, "asymmetry": 0.09}}}, "structure": {"cell": {"a": 9.504}, "sites": [["Au", "8a", 0, 0, 0], ["As", "8b", 0.25, 0.25, 0.25], ["F", "48e", 0.1116, 0.1443, 0.3084]], "relaxed_in": "r²SCAN", "starting_structure": "a calculated one from the Open Quantum Materials Database"}, "ground_state": {"method": "r²SCAN", "program": "dft", "energy_above_hull_meV_per_atom": 63, "magnetic_order": "none"}, "notes_on_the_results": {"notes": ["Among the atoms of Au, Vzz lies along 4 different directions.", "By Löwdin's projections in the DFT code, Au's d orbitals hold 9.93 electrons, and dxy + dx²−y² − (dxz + dyz)/2 − dz² is 0.00, with z along the axis of Vzz. These counts move charge from anions to cations, so they compare only between sites with like neighbours, and to about 0.03 electron. A positive imbalance makes Vzz more positive, but uneven p orbitals, which aren't counted, often outweigh it.", "The gradient at Au is less sure than the known error says. Those of linear gold(I) were 11 to 38% too small, and those of square-planar gold(III) up to 1.9 mm/s off, most of all where the measured one is near zero.", "The remaining notes are on the crystal's structure and ground state.", "The ground state's band edges weren't searched for again with spin–orbit coupling, so its gap with that may be too wide.", "In our tests on compounds of Rh, Ir, Pd, Pt or Au with oxygen or a halogen, so narrow a gap in r²SCAN was typically 45 to 65% narrower than HSE06's, which may itself be too wide."]}, "run_times": {"this_property": ["r²SCAN single point with electric field gradients (32 atoms, 5×5×5 k-mesh): 37 s on 4 vCPUs (Intel Xeon).", "r²SCAN single point (32 atoms, 5×5×5 k-mesh): 50 s on 4 vCPUs (Intel Xeon).", "Together these used 5.8 vCPU-minutes."]}}